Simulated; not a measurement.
{"material": "amorphous Hf₀.₆La₀.₄O₁.₈ on monolayer MoTe₂", "family": "amorphous insulators on monolayer channels", "design": {"channel": "MoTe2", "host": "Hf", "guest": "La", "share": 0.4, "nitrogen": 0}, "what": "one periodic stack of amorphous Hf₀.₆La₀.₄O₁.₈ and monolayer MoTe₂, with two interfaces", "formula": "Hf27La18Mo12H8O85Te24", "method": "A stack is periodic, with one perfect trigonal prismatic sheet of 12 formula units between the two faces of a film of the insulator. The film was melted and quenched alone by the learned potential PET-MAD, with every mass set to 25 u, and four hydrogens on each face, which extra anions balance (two H₂O in an oxide). Restraints kept it within 21 Å, the anions apart, and each hydrogen on an anion near its face. That potential, with D3's dispersion, laid the sheet on the film and set the stack's height. Then r²SCAN+rVV10 relaxed its atoms for up to about eight steps at Γ, and r²SCAN at one other k-point lined up the sheet and the film's middle by the potentials at their atoms. The insulator's edges are medians over 6 cells of the glass alone, which PET-MAD quenched and r²SCAN relaxed. They are from PBE0 with 1/ε∞ of exact exchange, in one snapshot of PET-MAD's zero-point and 300 K vibrations. The sheet is cut from the 2H crystal, as r²SCAN+rVV10 relaxes that. Its edges are the free sheet's in HSE06, each moved as spin–orbit coupling moves r²SCAN's. The code is our DFT code, but for the crystal, the spin–orbit shifts and the glass's ε∞, which are VASP's.", "check_against_measurements": {"summary": "This method failed its check, against 20 barriers for holes by photoemission on MoS₂ and WS₂ of one or more layers. A change of insulator was 1.31 eV off (root mean square), where 0.5 was allowed and predicting no change gives 1.28. The values were 1.0 eV off, and the worst, one each of TiO₂ and ZnO, 2.5 eV. Three changes of channel on silica were 0.95 eV off, against 0.57. Six conduction edges by internal photoemission were from 0.4 eV too low to 1.4 eV too high. These figures are from before hydrogen was tethered to the anions in the melt. The channel's gap, which the barrier for electrons subtracts, is unchecked, as are the density, the permittivity and the bonds.", "properties": {}}, "caveats": ["The barriers rest on the dipoles of the film's faces, which the potential and the assumed amount of hydrogen set, and the standard errors leave that out. The potential feels no long-range field, and nothing keeps a film unpolarised. So a stack's barriers are for the film's middle, between faces whose own can differ by 2 eV. An insulator that is grown on a sheet may meet it quite differently, and its screening of the sheet's gap isn't included.", "A stack has a gap if r²SCAN gives it over 0.3 eV at its one k-point. The others are averaged in, and the mean is unsound if they are the majority.", "By our own rule, a cell is partly crystallised if its cations' strongest Bragg peak is over half a perfect crystal's. Glassy ones have 0.15 to 0.4 of it, and some lie between.", "The hybrid's gaps of these glasses can miss those of real films by about 2 eV either way. Silica's is 9.9 eV against a measured 8.9 (Afanas'ev and Stesmans, 2000).", "The quick quench leaves defects in some films, such as molecules of water, or silicon with under four anions."], "this_stack": {"electron_barrier_ev": 2.677, "hole_barrier_ev": 1.786, "r2scan_gap_at_one_k_point_ev": 1.484}, "mean_of_all_stacks": {"electron_barrier_ev": 2.554, "hole_barrier_ev": 1.907, "percent_with_a_gap": 100.0}, "partly_crystallised": false, "strongest_bragg_peak_of_the_cations": 0.262, "closest_pair_across_without_hydrogen": {"atoms": "Te–O", "angstrom": 2.62}, "hydrogens_on_no_anion": 0, "oxygens_with_two_or_more_hydrogens": 0, "quench_ps": 14.4, "structure_from_learned_potential": {"lattice_angstrom": [[12.271, 0.0, 0.0], [-6.135, 10.627, 0.0], [0.0, 0.0, 23.941]], "sites_fractional": [["Mo", 0.1619, 0.6703, 0.075], ["Te", 0.8294, 0.3346, 0.003], ["Te", 0.8291, 0.3373, 0.1526], ["Mo", 0.3292, 0.0029, 0.0754], ["Te", 0.994, 0.6694, 0.9999], ["Te", 0.9953, 0.6712, 0.1498], ["Mo", 0.1644, 0.1702, 0.0771], ["Te", 0.8282, 0.8372, 0.9995], ["Te", 0.8226, 0.8347, 0.1463], ["Mo", 0.3284, 0.503, 0.0751], ["Te", 0.9995, 0.1718, 0.0039], ["Te", 0.9941, 0.1675, 0.1517], ["Mo", 0.4957, 0.8372, 0.0749], ["Te", 0.16, 0.5019, 0.0006], ["Te", 0.1635, 0.5049, 0.1506], ["Mo", 0.4953, 0.3361, 0.0758], ["Te", 0.1631, 0.0043, 0.0007], ["Te", 0.1626, 0.0023, 0.1503], ["Mo", 0.6583, 0.6674, 0.0729], ["Te", 0.3287, 0.3351, 0.0005], ["Te", 0.3301, 0.3383, 0.151], ["Mo", 0.8267, 0.0045, 0.0748], ["Te", 0.4917, 0.6696, 0.9989], ["Te", 0.4958, 0.6702, 0.1494], ["Mo", 0.6624, 0.1697, 0.0774], ["Te", 0.3282, 0.837, 0.0002], ["Te", 0.3289, 0.8358, 0.1499], ["Mo", 0.8288, 0.5025, 0.0763], ["Te", 0.4969, 0.1694, 0.001], ["Te", 0.4943, 0.1699, 0.1511], ["Mo", 0.9947, 0.8371, 0.0746], ["Te", 0.6623, 0.4991, 0.0002], ["Te", 0.6618, 0.5048, 0.1503], ["Mo", 0.9957, 0.3368, 0.0776], ["Te", 0.6608, 0.0052, 1.0], ["Te", 0.6617, 0.0016, 0.1515], ["O", 0.3758, 0.3292, 0.7275], ["Hf", 0.3262, 0.4282, 0.7784], ["O", 0.2217, 0.7618, 0.7124], ["O", 0.3204, 0.3697, 0.4348], ["Hf", 0.1352, 0.6314, 0.4181], ["O", 0.7077, 0.0461, 0.6592], ["La", 0.9212, 0.6853, 0.6078], ["La", 0.6938, 0.924, 0.319], ["O", 0.3017, 0.9628, 0.4642], ["O", 0.916, 0.3362, 0.7916], ["O", 0.841, 0.5103, 0.2842], ["O", 0.8316, 0.484, 0.4035], ["O", 0.9972, 0.17, 0.5073], ["O", 0.3146, 0.6059, 0.3936], ["Hf", 0.2277, 0.9309, 0.385], ["Hf", 0.5858, 0.1189, 0.3581], ["Hf", 0.8727, 0.4335, 0.7355], ["O", 0.5208, 0.8903, 0.4774], ["La", 0.1137, 0.4835, 0.8461], ["O", 0.7432, 0.4737, 0.7691], ["O", 0.4787, 0.515, 0.3416], ["O", 0.34, 0.5382, 0.8446], ["O", 0.2837, 0.5237, 0.7159], ["O", 0.1065, 0.431, 0.5726], ["O", 0.9281, 0.8362, 0.2468], ["Hf", 0.231, 0.9042, 0.6559], ["Hf", 0.5249, 0.694, 0.8314], ["O", 0.2829, 0.7272, 0.4819], ["O", 0.5178, 0.8172, 0.7165], ["O", 0.9891, 0.3781, 0.6923], ["Hf", 0.4596, 0.5558, 0.4185], ["O", 0.5616, 0.5985, 0.6498], ["La", 0.5853, 0.4502, 0.7033], ["O", 0.6832, 0.8427, 0.7993], ["La", 0.3948, 0.8853, 0.7739], ["O", 0.5932, 0.1346, 0.4466], ["La", 0.1439, 0.567, 0.6541], ["O", 0.3983, 0.3591, 0.5766], ["O", 0.0851, 0.4501, 0.4503], ["La", 0.3779, 0.1991, 0.4468], ["Hf", 0.8757, 0.1736, 0.444], ["O", 0.5731, 0.3206, 0.4041], ["O", 0.9711, 0.3224, 0.2937], ["O", 0.6862, 0.4061, 0.5192], ["O", 0.2212, 0.1569, 0.5296], ["Hf", 0.0749, 0.0808, 0.3532], ["La", 0.2295, 0.3601, 0.522], ["O", 0.3996, 0.0764, 0.3629], ["Hf", 0.2101, 0.8368, 0.5252], ["O", 0.5245, 0.2496, 0.6417], ["Hf", 0.6946, 0.8815, 0.4727], ["O", 0.5165, 0.9297, 0.3558], ["O", 0.2611, 0.9826, 0.5813], ["O", 0.7945, 0.2561, 0.3907], ["O", 0.4053, 0.0138, 0.6908], ["O", 0.0442, 0.6334, 0.4958], ["O", 0.2248, 0.0869, 0.6642], ["La", 0.7759, 0.1919, 0.8539], ["O", 0.0543, 0.8551, 0.5179], ["O", 0.7342, 0.3056, 0.6862], ["O", 0.1972, 0.2339, 0.3201], ["O", 0.0723, 0.0837, 0.7561], ["O", 0.6588, 0.1644, 0.5879], ["O", 0.6168, 0.5684, 0.4485], ["O", 0.3992, 0.5748, 0.5052], ["O", 0.7985, 0.6802, 0.5418], ["O", 0.6513, 0.2837, 0.3068], ["O", 0.4466, 0.7966, 0.8432], ["O", 0.9252, 0.756, 0.805], ["La", 0.2734, 0.1243, 0.762], ["Hf", 0.8787, 0.4043, 0.3321], ["O", 0.9006, 0.4687, 0.5911], ["O", 0.8129, 0.6926, 0.3541], ["O", 0.9836, 0.3067, 0.8957], ["Hf", 0.4188, 0.795, 0.4092], ["O", 0.4119, 0.898, 0.5647], ["La", 0.8985, 0.931, 0.812], ["La", 0.6492, 0.4909, 0.3384], ["Hf", 0.0194, 0.0135, 0.6714], ["O", 0.9718, 0.9922, 0.5902], ["Hf", 0.5955, 0.1246, 0.675], ["O", 0.1242, 0.9506, 0.3252], ["Hf", 0.0418, 0.0135, 0.5097], ["O", 0.4651, 0.1651, 0.5322], ["O", 0.3327, 0.2914, 0.8329], ["O", 0.8689, 0.9013, 0.4704], ["O", 0.606, 0.7783, 0.5427], ["Hf", 0.4258, 0.7392, 0.5401], ["La", 0.8047, 0.5507, 0.8556], ["O", 0.138, 0.34, 0.7912], ["O", 0.5047, 0.5869, 0.7623], ["O", 0.1431, 0.0455, 0.4262], ["O", 0.0121, 0.1754, 0.6652], ["Hf", 0.9961, 0.2446, 0.7394], ["La", 0.9804, 0.7198, 0.3061], ["La", 0.8671, 0.6987, 0.4513], ["O", 0.7133, 0.5063, 0.6275], ["La", 0.588, 0.5604, 0.5513], ["O", 0.8436, 0.9185, 0.7059], ["Hf", 0.3575, 0.1822, 0.5928], ["O", 0.9127, 0.9977, 0.3067], ["O", 0.6945, 0.0932, 0.2995], ["Hf", 0.0575, 0.7471, 0.76], ["La", 0.1721, 0.3897, 0.3546], ["La", 0.871, 0.1481, 0.589], ["O", 0.7611, 0.0113, 0.4065], ["O", 0.0524, 0.8536, 0.6863], ["O", 0.6395, 0.6443, 0.8765], ["O", 0.8474, 0.0981, 0.775], ["O", 0.9698, 0.6009, 0.6984], ["O", 0.2089, 0.911, 0.7893], ["O", 0.3615, 0.6626, 0.616], ["O", 0.6095, 0.0635, 0.7552], ["O", 0.2675, 0.7902, 0.3711], ["Hf", 0.7148, 0.3348, 0.4492], ["Hf", 0.9998, 0.4606, 0.5216], ["Hf", 0.4514, 0.6486, 0.6835], ["O", 0.0561, 0.537, 0.3472], ["O", 0.8451, 0.2985, 0.5001], ["O", 0.0165, 0.5901, 0.8076], ["Hf", 0.711, 0.3577, 0.5945], ["O", 0.74, 0.0487, 0.5122], ["O", 0.7686, 0.3637, 0.8755], ["Hf", 0.5464, 0.0516, 0.5231], ["O", 0.8627, 0.046, 0.8837], ["O", 0.0617, 0.7525, 0.4029], ["O", 0.0163, 0.1969, 0.3938], ["O", 0.1476, 0.7452, 0.6037], ["O", 0.5708, 0.7597, 0.4093], ["Hf", 0.7029, 0.9551, 0.7296], ["H", 0.9171, 0.9314, 0.2821], ["H", 0.6612, 0.2638, 0.2689], ["H", 0.9188, 0.2332, 0.2867], ["H", 0.0055, 0.8984, 0.2296], ["H", 0.3168, 0.295, 0.8721], ["H", 0.9991, 0.2368, 0.8977], ["H", 0.6299, 0.6356, 0.9165], ["H", 0.8493, 0.0141, 0.9213]]}, "structure_after_r2scan": {"lattice_angstrom": [[12.271, 0.0, 0.0], [-6.135, 10.627, 0.0], [0.0, 0.0, 23.941]], "sites_fractional": [["Mo", 0.158, 0.6663, 0.0785], ["Te", 0.8244, 0.33, 0.0055], ["Te", 0.8222, 0.3307, 0.157], ["Mo", 0.324, 0.9964, 0.0783], ["Te", 0.9876, 0.663, 0.0042], ["Te", 0.9903, 0.6665, 0.153], ["Mo", 0.1595, 0.1669, 0.0804], ["Te", 0.8215, 0.831, 0.0022], ["Te", 0.8167, 0.8294, 0.1525], ["Mo", 0.3224, 0.497, 0.079], ["Te", 0.9933, 0.1671, 0.0071], ["Te", 0.9882, 0.1619, 0.1555], ["Mo", 0.4875, 0.831, 0.0778], ["Te", 0.154, 0.4964, 0.0049], ["Te", 0.1576, 0.4999, 0.155], ["Mo", 0.4877, 0.33, 0.0792], ["Te", 0.1564, 0.9994, 0.0042], ["Te", 0.1574, 0.9971, 0.1524], ["Mo", 0.6538, 0.6636, 0.0767], ["Te", 0.3226, 0.3308, 0.0037], ["Te", 0.3241, 0.333, 0.1558], ["Mo", 0.821, 0.9971, 0.0778], ["Te", 0.4857, 0.6635, 0.0028], ["Te", 0.4899, 0.6652, 0.1531], ["Mo", 0.6566, 0.1659, 0.0803], ["Te", 0.3221, 0.8311, 0.0021], ["Te", 0.3235, 0.8311, 0.1543], ["Mo", 0.8228, 0.4952, 0.0802], ["Te", 0.4905, 0.1646, 0.004], ["Te", 0.4881, 0.1637, 0.1547], ["Mo", 0.9862, 0.8313, 0.0782], ["Te", 0.6566, 0.4941, 0.0043], ["Te", 0.6552, 0.4986, 0.154], ["Mo", 0.9888, 0.3314, 0.0814], ["Te", 0.6548, 0.0004, 0.0037], ["Te", 0.6552, 0.9958, 0.1539], ["O", 0.3753, 0.3313, 0.7264], ["Hf", 0.3271, 0.4322, 0.7771], ["O", 0.2237, 0.7633, 0.7124], ["O", 0.3194, 0.3717, 0.433], ["Hf", 0.1384, 0.633, 0.4161], ["O", 0.7111, 0.0479, 0.659], ["La", 0.925, 0.6894, 0.6063], ["La", 0.693, 0.9304, 0.3184], ["O", 0.306, 0.9645, 0.4631], ["O", 0.9164, 0.3353, 0.7906], ["O", 0.8427, 0.5098, 0.2813], ["O", 0.8329, 0.4859, 0.4023], ["O", 0.0006, 0.1712, 0.5067], ["O", 0.3146, 0.6088, 0.392], ["Hf", 0.2281, 0.9336, 0.384], ["Hf", 0.5847, 0.1259, 0.358], ["Hf", 0.8763, 0.4367, 0.7351], ["O", 0.5239, 0.893, 0.4765], ["La", 0.1093, 0.4793, 0.8472], ["O", 0.7417, 0.4725, 0.7676], ["O", 0.4767, 0.5153, 0.3403], ["O", 0.3403, 0.5438, 0.8428], ["O", 0.2837, 0.5236, 0.7136], ["O", 0.1081, 0.4321, 0.5709], ["O", 0.9458, 0.8425, 0.2421], ["Hf", 0.2345, 0.9063, 0.6557], ["Hf", 0.5292, 0.6974, 0.83], ["O", 0.2861, 0.7291, 0.4809], ["O", 0.521, 0.8181, 0.7175], ["O", 0.9905, 0.3797, 0.692], ["Hf", 0.4601, 0.5585, 0.417], ["O", 0.5595, 0.5992, 0.6476], ["La", 0.5849, 0.4518, 0.701], ["O", 0.6903, 0.8417, 0.7985], ["La", 0.3984, 0.8883, 0.7736], ["O", 0.5986, 0.1365, 0.4462], ["La", 0.145, 0.5687, 0.6524], ["O", 0.4022, 0.3602, 0.5742], ["O", 0.0854, 0.449, 0.4481], ["La", 0.3784, 0.201, 0.4466], ["Hf", 0.8777, 0.1755, 0.4433], ["O", 0.5764, 0.3163, 0.4028], ["O", 0.9722, 0.3225, 0.2925], ["O", 0.6865, 0.4059, 0.5184], ["O", 0.223, 0.1568, 0.5289], ["Hf", 0.0752, 0.0809, 0.3517], ["La", 0.2319, 0.3617, 0.5213], ["O", 0.3985, 0.0802, 0.362], ["Hf", 0.2137, 0.8397, 0.5243], ["O", 0.5267, 0.2515, 0.6414], ["Hf", 0.697, 0.8837, 0.4715], ["O", 0.518, 0.9377, 0.3564], ["O", 0.2648, 0.9841, 0.5811], ["O", 0.7993, 0.2593, 0.3902], ["O", 0.4089, 0.0165, 0.691], ["O", 0.047, 0.635, 0.4936], ["O", 0.2266, 0.0876, 0.6636], ["La", 0.7722, 0.1888, 0.8504], ["O", 0.0583, 0.8577, 0.5163], ["O", 0.7378, 0.3084, 0.6853], ["O", 0.1945, 0.2321, 0.3168], ["O", 0.0753, 0.0886, 0.7552], ["O", 0.6613, 0.1668, 0.5873], ["O", 0.6168, 0.567, 0.4449], ["O", 0.4018, 0.5769, 0.5035], ["O", 0.8019, 0.6819, 0.5398], ["O", 0.6518, 0.2891, 0.3061], ["O", 0.4591, 0.8062, 0.8437], ["O", 0.9275, 0.7575, 0.805], ["La", 0.277, 0.128, 0.7615], ["Hf", 0.8799, 0.4054, 0.3309], ["O", 0.9042, 0.4715, 0.5894], ["O", 0.8155, 0.6937, 0.3521], ["O", 0.9803, 0.3019, 0.8969], ["Hf", 0.421, 0.7993, 0.4086], ["O", 0.4154, 0.9005, 0.564], ["La", 0.9046, 0.9351, 0.8116], ["La", 0.6492, 0.4917, 0.3392], ["Hf", 0.0226, 0.0157, 0.6705], ["O", 0.9762, 0.9908, 0.5895], ["Hf", 0.5996, 0.128, 0.6747], ["O", 0.1256, 0.9515, 0.3229], ["Hf", 0.0429, 0.0149, 0.5092], ["O", 0.466, 0.1654, 0.5316], ["O", 0.337, 0.2971, 0.8324], ["O", 0.871, 0.9027, 0.4688], ["O", 0.6084, 0.7795, 0.5412], ["Hf", 0.4287, 0.7409, 0.5391], ["La", 0.7988, 0.5511, 0.8534], ["O", 0.1389, 0.3413, 0.7906], ["O", 0.5061, 0.5883, 0.7606], ["O", 0.1463, 0.0466, 0.4243], ["O", 0.0138, 0.1768, 0.664], ["Hf", 0.9983, 0.2459, 0.7385], ["La", 0.9825, 0.7173, 0.3052], ["La", 0.8712, 0.7003, 0.4497], ["O", 0.7158, 0.5096, 0.6259], ["La", 0.5913, 0.5622, 0.5497], ["O", 0.8473, 0.9201, 0.7055], ["Hf", 0.3599, 0.1837, 0.5919], ["O", 0.9114, 0.9938, 0.3053], ["O", 0.6945, 0.1015, 0.2983], ["Hf", 0.06, 0.7487, 0.7588], ["La", 0.1738, 0.3904, 0.3539], ["La", 0.8745, 0.1555, 0.5882], ["O", 0.7633, 0.0137, 0.4059], ["O", 0.054, 0.8546, 0.6858], ["O", 0.6351, 0.6399, 0.8773], ["O", 0.85, 0.0989, 0.7744], ["O", 0.9712, 0.6031, 0.6973], ["O", 0.211, 0.9134, 0.7884], ["O", 0.3635, 0.6665, 0.6151], ["O", 0.6139, 0.0672, 0.7559], ["O", 0.2705, 0.7941, 0.37], ["Hf", 0.719, 0.3371, 0.449], ["Hf", 0.003, 0.463, 0.5198], ["Hf", 0.4518, 0.6503, 0.6825], ["O", 0.0568, 0.5401, 0.3448], ["O", 0.8478, 0.2998, 0.5001], ["O", 0.0157, 0.5882, 0.8054], ["Hf", 0.715, 0.361, 0.594], ["O", 0.7445, 0.0505, 0.5115], ["O", 0.7675, 0.3639, 0.8756], ["Hf", 0.5483, 0.0538, 0.5223], ["O", 0.8584, 0.0455, 0.8851], ["O", 0.0648, 0.754, 0.4007], ["O", 0.017, 0.1952, 0.3926], ["O", 0.1512, 0.7473, 0.6027], ["O", 0.5716, 0.7624, 0.4076], ["Hf", 0.7068, 0.9558, 0.7289], ["H", 0.9139, 0.9278, 0.2812], ["H", 0.6653, 0.2702, 0.2685], ["H", 0.9166, 0.2327, 0.2879], ["H", 0.0301, 0.9139, 0.2405], ["H", 0.3147, 0.2981, 0.8709], ["H", 0.9857, 0.2255, 0.8992], ["H", 0.6069, 0.6078, 0.9145], ["H", 0.8261, 0.9987, 0.9192]]}, "definitions": "The barrier for holes is the channel's valence edge less the insulator's, and that for electrons is the insulator's conduction edge less the channel's. By our own rule, the glass's valence edge passes over one filled level for every 20 anions, which in oxides usually puts it 0.2 to 0.7 eV under the highest, and with nitrogen can put it further. Its conduction edge passes over up to as many empty levels that are spread over fewer than ten atoms.", "run_times": ["r²SCAN and HSE06 on the channel in our DFT code, 2 runs (3 to 12 atoms): 17 to 235 s each on 16 vCPUs (AMD EPYC, Intel Xeon).", "melt, quench and vibrations of the glass with PET-MAD, 6 runs (98 atoms): 1,473 to 1,861 s each on 4 vCPUs (AMD EPYC).", "r²SCAN relaxation of the glass in our DFT code, 6 runs (98 atoms): 194 to 507 s each on 16 vCPUs (AMD EPYC, Intel Xeon).", "levels of the glass in our DFT code, once with HSE06 and twice with dielectric-dependent PBE0, 6 runs (98 atoms): 481 to 1,260 s each on 16 vCPUs (AMD EPYC, Intel Xeon).", "melt and quench of the film with PET-MAD, 16 runs (138 atoms): 2,335 to 3,879 s each on 4 vCPUs (AMD EPYC).", "relaxation of the sheet on the film with PET-MAD and D3, 16 runs (174 atoms): 405 to 807 s each on 4 vCPUs (AMD EPYC).", "r²SCAN+rVV10 relaxation of the stack in our DFT code, 16 runs (174 atoms): 125 to 255 s each on 16 vCPUs (AMD EPYC, Intel Xeon)."]}